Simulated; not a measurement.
{"formula": "K3YSb2Te6", "space_group": "C2/m", "property": "refractive index and optical absorption", "method": {"name": "r²SCAN+rVV10 by independent particles, moved to HSE06's gap, without excitons, local fields, phonons or spin–orbit coupling", "program": "dft", "known_error": "In our tests on 54 crystals with direct gaps over 1.2 eV, it missed the refractive index measured below the gap by 3% on average, while Abbe numbers were about a quarter too high, and absorption near the edge was often only half the measured."}, "notes": ["If p, d or f levels of Sb and Te form a band edge, spin–orbit coupling mixes them, which can brighten a weak or forbidden transition, though not one that parity forbids.", "The onsets share the error of HSE06's gap. In our tests on 150 semiconductors to which it gave 1 to 4 eV, HSE06 missed the measured gap by 0.3 eV on average, and was up to about 1 eV too narrow in ionic ones.", "Coordinates of k are in the reciprocal axes of the conventional cell.", "The remaining notes are on the crystal's structure and ground state.", "The gap in r²SCAN+rVV10 is typically 20 to 30% too narrow, by our tests.", "With spin–orbit coupling a gap in r²SCAN+rVV10 is usually too narrow, so it needn't be nearer the real one than the gap without."], "caution": "Some of these results are doubtful; see the notes after them.", "values": {"refractive_index_at_long_wavelengths": 3.18, "electronic_permittivity": 10.1, "refractive_index_at_589_nm": 5.28, "refractive_index_at_589_nm_by_polarisation": {"perpendicular to the ab plane": 3.47, "along a": 6.17, "along b": 6.22}, "birefringence_at_long_wavelengths": 0.471, "birefringence_at_589_nm": 2.746, "abbe_number": null, "onset_of_direct_absorption_at_1_per_μm_eV": 2.07, "onset_above_band_gap_eV": 0.19, "onset_of_direct_absorption_at_10_per_μm_eV": 2.11, "direct_absorption_at_589_nm_per_μm": 6.9, "efficiency_of_an_ideal_solar_cell_0.5_μm_thick_by_direct_absorption_percent": 19.1}, "structure": {"cell": {"a": 7.745, "b": 13.414, "c": 8.512, "beta": 107.65}, "sites": [["K", "2a", 0, 0, 0], ["K", "4g", 0, 0.3326, 0], ["Y", "2d", 0, 0.5, 0.5], ["Sb", "4h", 0, 0.1667, 0.5], ["Te", "4i", 0.2354, 0, 0.7096], ["Te", "8j", 0.237, 0.3327, 0.7091]], "relaxed_in": "r²SCAN+rVV10", "starting_structure": "a calculated one from the Alexandria database"}, "ground_state": {"method": "r²SCAN+rVV10", "program": "dft", "energy_above_hull_meV_per_atom": 2, "magnetic_order": "none"}, "notes_on_the_results": {"notes": ["Every transition is moved up by 0.24 eV, which makes the least direct gap 2.05 eV, as in HSE06. The band gap in HSE06 is 1.88 eV, and without phonons nothing is absorbed between the two.", "The transition across r²SCAN+rVV10's least direct gap, at the zone-boundary point k = (0, 0, 0.5), is forbidden or nearly so: its Kane energy 2|p|²/m is under 0.01 eV. The first transition at that point whose mean Kane energy is 1 eV or more lies 0.69 eV higher. But absorption is strong just above that gap, so the transition across the least direct gap doesn't describe the edge.", "The polarisations' onsets lie close together: their spread, from where one reaches 1 per μm to where all do, is 0.07 eV.", "Up to 9 eV, the mean ε₂, smoothed by 0.1 eV, has peaks of 15 at 2.3 eV, 19 at 3.3 eV and 6.2 at 5.7 eV.", "Light of 589 nm lies above the direct gap, so the index there is the real part of a complex one, which we haven't tested and which can change fast with the wavelength. The mean index doesn't rise from 656 nm to 486, where it is 4.06 and 3.96, so it has no Abbe number.", "The mean indices, the absorption, its onsets and the efficiency are from n and k averaged over the three principal polarisations, whose permittivities are the eigenvalues of the complex tensor. The electronic permittivity is the mean of those eigenvalues in the static limit, and so needn't be the mean index squared. At 589 nm the three polarisations have indices of 3.47, 6.17 and 6.22, and coefficients 4πk/λ of 0.39, 11 and 8.9 per μm. Where the polarisations differ much, a real film or powder can be far from their mean, depending on its grains' size and orientation.", "Sunlight (AM1.5G) offers 17.3 mA/cm² above the band gap of 1.88 eV, of which a film 500 nm thick on a mirror, with no reflection at its front, absorbs 13.1 by direct transitions. With only the radiative loss of a perfect absorber with that gap, a film's efficiency would be 19.1%.", "Spin–orbit coupling, which is left out, narrows the least direct gap by 0.14 eV, and may move the onsets by as much."]}, "run_times": {"this_property": ["HSE06 single point with band energies (12 atoms, 3×3×3 k-mesh, bands at 7 k-points): 55 s on 16 vCPUs (Intel Xeon).", "r²SCAN+rVV10 single point with independent-particle optics (12 atoms, 45 k-points, 159 bands, k·p interpolation between the k-points): 77 s on 4 vCPUs (Intel Xeon).", "r²SCAN+rVV10 single point with independent-particle optics (12 atoms, 45 k-points, 1 k-point for the optics, 30 empty bands): 38 s on 4 vCPUs (Intel Xeon).", "Together these used 22 vCPU-minutes."]}}